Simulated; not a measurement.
{"formula": "AgBi5Te8", "space_group": "F-43m", "property": "surface energy and band edges", "of": {"face": "(2 1 0)", "terminations": ["Te, with Bi2Te2 (out of Bi2Te3) at 0.18 Å and Ag at 0.88 Å beneath it as cut", "Te (out of Bi2Te3), with Bi at 0.77 Å beneath it as cut"]}, "method": {"name": "r²SCAN+rVV10 on a slab", "program": "dft"}, "notes": ["The cut isn't flat, but goes round some atoms.", "The cut breaks 7.6 Bi–Te (2.98 to 3.17 Å) and 1.1 Ag–Te (2.82 Å) bonds per nm², for the two new faces together.", "The slab's two sides differ, so its energy and stress are their means, and any pair of numbers is in the order of the terminations.", "The slab is bare and stoichiometric. A learned potential (PET-OMat) chose its cut.", "The values leave out spin–orbit coupling.", "The remaining notes are on the crystal's structure and ground state.", "The ground state's two gaps alone don't show whether spin–orbit coupling has inverted the bands.", "r²SCAN+rVV10 puts Cu's and Ag's filled d levels too high, so such a compound's gap is typically 0.6 to 1.1 eV too narrow, and can close.", "With spin–orbit coupling a gap in r²SCAN+rVV10 is usually too narrow, unless the bands are inverted, so it needn't be nearer the real one than the gap without."], "caution": "Some of these results are doubtful; see the notes after them.", "structure": {"cell": {"a": 12.811}, "sites": [["Ag", "4a", 0, 0, 0], ["Bi", "4c", 0.25, 0.25, 0.25], ["Bi", "16e", 0.6308, 0.6308, 0.6308], ["Te", "16e", 0.3843, 0.3843, 0.3843], ["Te", "16e", 0.8728, 0.8728, 0.8728]], "relaxed_in": "r²SCAN+rVV10", "starting_structure": "a calculated one from the Alexandria database", "slab": {"atoms": 84, "thickness_A": 17.2, "surface_cell": {"a": 12.81, "b": 15.69, "gamma": 114.1}}}, "values": {"mean_surface_energy_J_per_m2": null, "ionisation_energy_eV": null, "electron_affinity_eV": null}, "ground_state": {"method": "r²SCAN+rVV10", "program": "dft", "energy_above_hull_meV_per_atom": 90, "magnetic_order": "none"}, "notes_on_the_results": {"notes": ["As cut, the slab has an electric field inside, from a polar cut or from charge that passes between its sides, and it wasn't relaxed. Another termination of this face needn't have one. Such a field tilts a slab's levels, and makes its energy depend on its thickness. So its figures are unreliable, and none is given as a value."], "on_the_method": {"known_error": "None applies, since it gives no value."}}, "run_times": {"this_property": ["The learned potential PET-OMat, first guess at the structure, which DFT may not use (14 atoms): 9 s on 4 vCPUs (AMD EPYC).", "The learned potential PET-OMat, screening and relaxations of candidate slabs, 5 runs (at most 128 atoms): from 69 s (1 face) to 5.8 min (8 faces) on 16 vCPUs (AMD EPYC), summing to 13 min.", "r²SCAN+rVV10 single point, 18 runs: from 7 s (14 atoms, 36 k-points) to 7.5 min (168 atoms, 4 k-points, cell with vacuum) on 16 vCPUs, summing to 43 min.", "r²SCAN+rVV10 single point, 5 runs (14 atoms): from 17 s (36 k-points) to 35 s (96 k-points) on 4 vCPUs, summing to 2.2 min.", "r²SCAN+rVV10 relaxation in a fixed cell, 5 runs (cell with vacuum): from 48 s (42 atoms, 4 k-points, 9 steps) to 41 min (168 atoms, 2 k-points, 25 steps) on 16 vCPUs, summing to 57 min.", "r²SCAN+rVV10 single point with band energies (70 atoms, 12 k-points, bands at 12 k-points, cell with vacuum): 2.4 min on 16 vCPUs (AMD EPYC).", "r²SCAN+rVV10 single point with band energies (168 atoms, 4 k-points, bands at 10 k-points, cell with vacuum): 20 min on 32 vCPUs (Intel Xeon).", "r²SCAN+rVV10 single point with band energies, 2 runs (14 atoms, bands at 1 k-point): 11 s (16 k-points) and 14 s (3×3×3 k-mesh) on 4 vCPUs (Intel Xeon).", "HSE06 single point with band energies (14 atoms, 3×3×3 k-mesh, bands at 4 k-points): 43 s on 16 vCPUs (AMD EPYC).", "Together these used 42 vCPU-hours.", "These runs were for 8 cuts of its faces together."]}}